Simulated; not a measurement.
{"formula": "SrPt2Ge2", "space_group": "P4/nmm", "property": "plasma frequency and Fermi velocity", "method": {"name": "r²SCAN", "program": "The DFT code and BoltzTraP2 26.3.1", "known_error": "In our tests on 28 metals, its plasma frequencies missed the measured ones by 13% in the median and were mostly too high, most of all in the magnets Fe and FeSn, at 1.7 and 2.6 times the measured."}, "notes": ["BoltzTraP2 interpolated the bands from 660 irreducible k-points. The sums over the Fermi surface are at 300 K, without spin–orbit coupling. The plasma frequency is Drude's, unscreened. All electrons are taken to have one mean free path λ, which isn't calculated. Correlations that make electrons heavier are left out."], "values": {"plasma_frequency_eV": 4.9, "rms_fermi_velocity_1e5_m_per_s": 6.59, "resistivity_times_mean_free_path_1e-16_ohm_m2": 13.8, "lowest_plasma_frequency_eV": 2.83, "highest_plasma_frequency_eV": 5.66, "resistivity_times_mean_free_path_along_best_axis_1e-16_ohm_m2": 10.1, "resistivity_times_mean_free_path_along_worst_axis_1e-16_ohm_m2": 50.5}, "structure": {"origin_choice": 2, "cell": {"a": 4.426, "c": 10.052}, "sites": [["Sr", "2c", 0.25, 0.25, 0.2533], ["Pt", "2a", 0.75, 0.25, 0], ["Pt", "2c", 0.25, 0.25, 0.6226], ["Ge", "2b", 0.75, 0.25, 0.5], ["Ge", "2c", 0.25, 0.25, 0.8751]], "relaxed_in": "r²SCAN", "starting_structure": "a calculated one from the Materials Cloud three-dimensional crystals database, as copied in the data set Massive Atomic Diversity"}, "ground_state": {"method": "r²SCAN", "program": "dft", "energy_above_hull_meV_per_atom": 9, "magnetic_order": "none"}, "notes_on_the_results": {"notes": ["The plasma frequency is 5.66 eV in the ab plane and 2.83 along c, with a root mean square of 4.90.", "The resistivity times λ is 10.1 × 10⁻¹⁶ Ω m² in the ab plane and 50.5 along c, with a harmonic mean of 13.8.", "The remaining notes are on the crystal's structure and ground state.", "The crystal lies 9 meV per atom above another structure of this formula, one built by analogy with a form of CaPt₂Ge₂, in space group P2_1/c."]}, "run_times": {"this_property": ["r²SCAN single point with band energies (10 atoms, 256 k-points, bands at 50 k-points): 18 s on 4 vCPUs (AMD EPYC).", "r²SCAN single point with band energies, 6 runs (10 atoms, 256 k-points): from 10 s (bands at 115 k-points) to 23 s (bands at 660 k-points) on 16 vCPUs (AMD EPYC), summing to 95 s.", "BoltzTraP2, band interpolation and Boltzmann transport, 4 runs (10 atoms, 7 bands): from 4 s (50 irreducible k-points) to 9 s (660 irreducible k-points) on 4 vCPUs (AMD EPYC), summing to 23 s.", "Together these used 28 vCPU-minutes."]}}